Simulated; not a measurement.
{"property": "formation energy and charge levels of a defect in a 2D semiconductor or insulator", "host": "monolayer WS₂ (2H)", "formula": "WS2", "defect": "Se on a site of S beside Se on a site of S in the same plane of atoms", "symbol": "Se_S–Se_S", "series": ["Atoms on a site of S, beside another of the same in the same plane of atoms, in monolayer WS₂, with what is put in changing", "Monolayers with Se on the site of an anion beside Se on the site of an anion in the same plane of atoms, with the host changing"], "method": "Plane-wave PAW DFT in our DFT code, on a free-standing monolayer that repeats only in its plane, with no symmetry and no vibrations. r²SCAN+rVV10 made 63 rough relaxations in a cell of 48 sites at one k-point, from different sites, remade bonds, random moves and net spins, and from the lowest neutral shapes among 120 relaxations in a learned potential. The search had no starts from the learned potential PET-MAD. In 3,051 other cases its starts gave a neutral form over 0.1 eV (4% of a typical gap) below the other first starts' in 1.0%, and such a form of another defect in 2.4%. That test covered only neutral states. r²SCAN+rVV10 relaxed the lowest few at each charge in the main cell of 108 sites at Γ, and HSE06, which has no dispersion here, relaxed the lowest few of those, and each charge's shape at the next. r²SCAN+rVV10 also tried HSE06's lowest. rev-vdW-DF2 relaxed only r²SCAN+rVV10's lowest, or failing that HSE06's. Each of these three functionals has its own lattice, which is held. Forces were brought under 0.025 eV/Å. The charges from −2 to +2 were tried. The screened hybrid is a single point on HSE06's structure. It is r²SCAN with a share of exact exchange that follows the sheet's calculated screening, from 7% at short range to 100% at long range. Spin–orbit coupling is only in the values that name it, which are single points with any moment along the normal. Each listed charge's lowest state in the main cell was tested by our DFT code's search for lower electronic states. A charged cell is corrected to a lone defect by our own form of the dielectric-slab correction (after Komsa and others, Phys. Rev. X 4, 031044), with r²SCAN+rVV10's static polarisabilities and the far atoms' potentials.", "lab_check_and_known_error": "This kind missed its lab check for levels, sites and ionisation energies, and passed it for the type of doping. The levels were measured by tunnelling in Mo and W dichalcogenides on substrates, while these sheets are free, and are themselves uncertain by 0.1 to 0.35 eV. With spin–orbit shifts added, HSE06's one-electron levels missed 21 measured depths by 0.30 eV on average (14% of the gap, against a mark of 10%), mostly by being shallower, and ordered 87% of clearly different pairs rightly. Its charge transition levels missed 12 by 0.29 eV (15%), the screened hybrid's by 0.27 (14%), and both ordered only 55% rightly. HSE06 had the measured type of doping in 24 of 26 cases, and the site, shape or spin in 10 of 14, some of them measured on thicker crystals, and two hosts' ionisation energies missed by 3% on average. Before doubtful measurements were set aside those were 25 of 29, 10 of 15 and, for three hosts, 6%. No formation energy was checked against a measurement. In r²SCAN+rVV10, and mostly in Mo and W dichalcogenides, a cell about twice as large moved formation energies and levels by 0.02 eV on average (under 1% of the mean energy or gap), though a shallow carrier's can move by 0.2. In that functional VASP repeated 49 formation energies to 0.02 eV on average (0.7% of their mean size), and 99 levels to under 0.01 eV (0.3% of the gap). In 59 cases from across this kind, a search with three times the starts found an HSE06 state that was over 0.1 eV lower (4% of a typical gap) at 10 of 195 charges, by up to 0.85 eV, though at none in a Mo or W dichalcogenide.", "definitions": "A defect counts as named while its guests stay near their sites and no other atom leaves its own by most of a bond. Other defects of the same atoms, such as swaps, weren't searched in full. Charge transition levels are thermodynamic, between the lowest shapes and spins found at each charge, and include the weakly screened energy of charging a sheet in vacuum. Of the band gaps, only the screened hybrid's and G₀W₀'s have that energy too, so a level just beyond another method's edge (a negative depth) can be inside a free sheet's gap. The screened hybrid's depths can be a few tenths of an eV too large, as its gap is mostly wider than G₀W₀'s and lacks spin–orbit coupling. A substrate or a dielectric would narrow the gap, and make donors and acceptors shallower. A carrier spreads over the cell if its mean weight on the outer half of the atoms is over 60% of that on all. A charge that is only such a carrier isn't counted, and a method that doesn't hold a charge has no value for its levels. A defect that is positive at mid-gap acts as a donor, and one that is negative as an acceptor, while a neutral one may still be a deep trap. There two charges are given where a level lies within 0.1 eV, and a neutral defect's spread carrier counts as given up. The screening length is 2π times the in-plane polarisability. One-electron levels are Kohn–Sham eigenvalues above that method's valence band, aligned by the far atoms with no charge correction. They're among the ten bands on either side of the last filled one, less those that spread over the cell. Without spin or spin–orbit coupling each holds two electrons. HSE06's solid reservoirs have r²SCAN+rVV10's cells, which are scaled to its own minimum unless they hold layers, chains or molecules. In a limit that is rich in one of the host's elements, the monolayer sets the other's, and no further compound is considered. A method in which the monolayer is unstable against its elements has no such limits. Heights count from the bent sheet, and nearest atoms are in Å from the defect's middle, with z along the normal. Moments are Hirshfeld's. A small v is a vacancy.", "notes": ["At the charge +2, r²SCAN+rVV10 didn't hold a further hole at the defect.", "At the charge +1, r²SCAN+rVV10 didn't hold a further hole at the defect.", "At the charge -1, r²SCAN+rVV10 didn't hold a further electron at the defect.", "At the charge -2, r²SCAN+rVV10 didn't hold a further electron at the defect."], "host_values": {"lattice_constants_Å": {"HSE06": [3.159], "r²SCAN+rVV10": [3.17], "rev-vdW-DF2": [3.173]}, "bonds_in_HSE06_Å": {"W–S": [2.4]}, "band_gap_eV": {"HSE06": 2.36, "screened hybrid": 2.93, "r²SCAN+rVV10": 1.97, "rev-vdW-DF2": 1.86, "r²SCAN+rVV10 with spin–orbit coupling": 1.71, "G₀W₀ from r²SCAN, on HSE06's structure": 2.7}, "valence_band_from_the_vacuum_eV": {"HSE06": -6.11, "screened hybrid": -6.43, "r²SCAN+rVV10": -5.95, "rev-vdW-DF2": -5.93, "r²SCAN+rVV10 with spin–orbit coupling": -5.72}, "static_screening_length_in_r²SCAN+rVV10_Å": 37.7, "formation_energy_eV_per_formula_unit": {"HSE06": -2.74, "r²SCAN+rVV10": -2.55, "rev-vdW-DF2": -2.49}}, "formation_energy_when_neutral_eV": {"from solid Se (P3_121) and α-S": {"HSE06": 0.81, "r²SCAN+rVV10": 0.94, "rev-vdW-DF2": 1.01}, "on the two limits": "They are lower bounds, since a guest's own compounds with the host's elements may form first, which can raise them by several eV.", "W-rich, with Se from solid Se (P3_121)": {"HSE06": -1.93, "r²SCAN+rVV10": -1.61, "rev-vdW-DF2": -1.48}, "S-rich, with Se from solid Se (P3_121)": {"HSE06": 0.81, "r²SCAN+rVV10": 0.94, "rev-vdW-DF2": 1.01}}, "energy_to_part_it_into_its_two_neutral_defects_eV": {"HSE06": -0.01, "r²SCAN+rVV10": -0.01, "rev-vdW-DF2": -0.01}, "charge_with_the_Fermi_level_at_mid_gap": {"HSE06": "0", "screened hybrid": "0", "r²SCAN+rVV10": "0", "rev-vdW-DF2": "0"}, "charges_stable_within_the_gap": {"HSE06": [0], "screened hybrid": [0]}, "charge_transition_levels": [], "agreement_of_the_methods": "HSE06, r²SCAN+rVV10 and rev-vdW-DF2 agree on the sign of the formation energy from the elements, and span 0.20 eV, or 20% of the largest. HSE06, screened hybrid, r²SCAN+rVV10 and rev-vdW-DF2 agree on its charge at mid-gap.", "states": [{"charge": 0, "method": "HSE06", "net_spin_μB": 0, "structure": "One Se lies 0.18 Å outwards from a site of S, with 3 W at 2.52 Å. One Se lies 0.18 Å outwards from a site of S, with 3 W at 2.52 Å. The two sites are 3.16 Å apart, in one plane of atoms. The Se and the other Se are 3.21 Å apart.", "Bader_charges_e": ["Se -0.53", "Se -0.53"], "one_electron_levels_in_the_gap_eV": {"HSE06": [], "r²SCAN+rVV10 with spin–orbit coupling": []}, "nearest_atoms": ["Se 0.80 -1.39 1.78", "Se -0.80 1.39 1.78", "W -0.81 -0.47 0.08", "W 2.39 -0.45 0.06", "W 0.80 2.29 0.06", "W 0.79 -3.22 0.05", "W -2.39 2.29 0.05", "S 0.79 -1.37 -1.47", "S -0.79 1.36 -1.47", "S -2.39 4.13 1.58", "S 2.39 -4.13 1.58", "S 0.80 4.13 1.59", "S 3.98 -1.37 1.59", "S -0.80 -4.13 1.59", "S -3.98 1.37 1.58", "S 2.40 1.39 1.60", "S -2.41 -1.39 1.60"]}], "run_times": ["r²SCAN+rVV10 single point in our DFT code (48 atoms): 13 s on 4 vCPUs (AMD EPYC).", "r²SCAN+rVV10 rough relaxations of the search, up to eight in turn, in our DFT code, 14 runs (48 atoms): 88 to 898 s each on 4 vCPUs (AMD EPYC 9755).", "relaxations with a learned potential, and not DFT (48 atoms): 2 s on one shared H100.", "r²SCAN+rVV10 single point in our DFT code, 3 runs (108 atoms): 21 to 64 s each on 16 vCPUs (AMD EPYC, AMD EPYC 9755).", "r²SCAN+rVV10 relaxation in our DFT code, 8 runs (108 atoms): 71 to 341 s each on 16 vCPUs (AMD EPYC 9755, Intel Xeon Platinum 8488C).", "HSE06 single point in our DFT code (108 atoms): 15 s on one H200.", "HSE06 relaxation in our DFT code (108 atoms): 12 s on one H100.", "HSE06 search for a lower electronic state in our DFT code (108 atoms): 43 s on one H100.", "r²SCAN+rVV10 search for a lower electronic state in our DFT code (108 atoms): 266 s on 16 vCPUs (AMD EPYC 9755).", "screened hybrid single point in our DFT code (108 atoms): 20 s on one H200.", "screened hybrid single point with a search for a lower electronic state in our DFT code (108 atoms): 58 s on one H100.", "rev-vdW-DF2 single point in our DFT code (108 atoms): 19 s on 16 vCPUs (AMD EPYC).", "rev-vdW-DF2 relaxation with a search for a lower electronic state in our DFT code (108 atoms): 107 s on 16 vCPUs (Intel Xeon Platinum 8488C).", "r²SCAN+rVV10 spin–orbit single point in our DFT code (108 atoms): 9 s on one H200.", "r²SCAN+rVV10 spin–orbit single point with a search for a lower electronic state in our DFT code (108 atoms): 16 s on one H100."]}